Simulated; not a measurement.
{"formula": "Ca(SCN)2", "space_group": "C2/c", "property": "relaxed structure and formation energy", "method": {"name": "r²SCAN", "program": "dft", "known_error": "On compounds other than oxides and halides in our tests, it missed measured formation enthalpies by 0.06 eV per atom and volumes by 1.6% on average. Its competing phases and elements may have used any of our builds. Put on one zero, their energies agreed within 0.13 meV per atom in nine of ten, but about one magnetic run in fifty ended in another state."}, "notes": ["A learned potential took the relaxation's first steps, and DFT finished it. No distortion of lower symmetry was looked for, except any that an order of spins or orbitals brings, so the crystal may be unstable against one.", "The hull is built from a list of measured and predicted phases of these elements, in the same method. Most of those were relaxed by a learned potential and then loosely by DFT, which in a few left the potential's cell as it was.", "Our list of phases has no other structure of this formula, so none was compared.", "The gap in r²SCAN is typically 20 to 30% too narrow, by our tests."], "structure": {"cell": {"a": 9.754, "b": 6.404, "c": 7.761, "beta": 90.29}, "sites": [["Ca", "4e", 0, 0.0883, 0.25], ["C", "8f", 0.1162, 0.3599, 0.8979], ["N", "8f", 0.0566, 0.2128, 0.95], ["S", "8f", 0.2006, 0.4426, 0.3233]], "relaxed_in": "r²SCAN", "before_relaxation": {"source": "a measured one from the Crystallography Open Database", "space_group": "C2/c", "cell": {"a": 9.617, "b": 6.424, "c": 7.872, "beta": 90.82}, "sites": [["Ca", "4e", 0, 0.0924, 0.25], ["C", "8f", 0.1162, 0.3602, 0.8985], ["N", "8f", 0.0566, 0.2148, 0.9496], ["S", "8f", 0.2025, 0.4404, 0.3245]]}}, "values": {"formation_energy_eV_per_atom": -0.515, "energy_above_hull_meV_per_atom": 193, "cohesive_energy_eV_per_atom": 5.2, "band_gap_eV": 3.82, "gap_is_direct": false, "least_direct_gap_eV": 3.98, "density_g_per_cm3": 2.14, "volume_Å3_per_atom": 17.32, "magnetic_order": "none", "dimensions_of_bonding": 3, "is_polar": false, "nearest_neighbours_Å": {"C–N": 1.18, "C–S": 1.62, "Ca–N": 2.52}, "neighbours": {"Ca": "4 N (2 at 2.52 and 2 at 2.53 Å) and 4 S (2 at 3.05 and 2 at 3.12 Å) [CaN₄S₄ square antiprism]", "C": "1 N at 1.18 Å and 1 S at 1.62 Å (N–C–S 178°)", "N": "1 C at 1.18 Å and 2 Ca at 2.52 and 2.53 Å", "S": "1 C at 1.62 Å and 2 Ca at 3.05 and 3.12 Å"}, "shortest_distances_of_other_pairs_Å": {"Ca–C": 3.29}, "lowest_mixture_of_other_formulas": [{"formula": "N2", "space_group": "Pa-3", "share_of_atoms": 0.286, "formation_energy_eV_per_atom": -0.016, "structure_is_from": "the Materials Project"}, {"formula": "CaS", "space_group": "Fm-3m", "share_of_atoms": 0.286, "formation_energy_eV_per_atom": -2.461, "structure_is_from": "the Materials Project"}, {"formula": "C", "share_of_atoms": 0.286}, {"formula": "S", "share_of_atoms": 0.143}], "energy_above_that_mixture_meV_per_atom": 193}, "measured": ["Measured at an unlisted temperature: a = 9.617 Å, b = 6.424 Å, c = 7.872 Å and β = 90.82° (Zeitschrift für Naturforschung B 57, 1419, 2002; COD 7222702). The relaxed volume is 0.3% smaller. In the measured cell, the relaxed fractional coordinates put every atom within 0.03 Å of its measured place.", "Measured: volume 17.37 Å³/atom (diffraction)."], "notes_on_the_results": {"notes": ["Through its 4 N and 4 S, Ca shares edges with 2 Ca, and corners with 4 Ca. That count leaves out C.", "The formation energy is relative to fcc Ca, graphite, N₂ molecules and orthorhombic S₈.", "The relaxed crystal is itself among the listed phases, one from the Materials Project, and the Materials Project or the COD lists a sample in its space group.", "No moments survive from a start with parallel spins.", "The band gap is indirect, from a point near k = (0.57, 0, 0.42) to a point near k = (0.02, 0.47, 0.02). The least direct gap lies at the zone-boundary point k = (1, 0, 0). Here k is in the reciprocal axes of the conventional cell."]}, "run_times": {"relaxation_and_ground_state": ["r²SCAN single point, 2 runs (14 atoms): 7 s (48 k-points, spin-polarised) and 13 s (160 k-points) on 4 vCPUs (Intel Xeon 6975P-C).", "r²SCAN relaxation (14 atoms, 48 k-points, 6 steps): 8 s on 4 vCPUs (Intel Xeon 6975P-C).", "r²SCAN single point with band energies, 3 runs (14 atoms, 48 k-points): from 7 s (bands at 26 k-points) to 15 s (bands at 108 k-points) on 4 vCPUs, summing to 31 s.", "Together these used 3.9 vCPU-minutes."]}}